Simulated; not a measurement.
{"material": "amorphous Ge₆Se₅₇Te₃₇", "family": "selector and phase-change alloys", "design": {"base": "Se", "second": "Te", "second_percent": 37, "third": "Ge", "third_percent": 6, "fourth": null, "fourth_percent": 0}, "nominal_atomic_percent": {"Ge": 6.0, "Se": 57.0, "Te": 37.0}, "method": "One cell of this glass, which learned potentials quenched from the melt and DFT then relaxed. One cell's values scatter about the glass's. The melts were cooled under a load, which was chosen to bring six trial glasses near their measured densities. So fast a quench leaves more disorder than a real glass has, and the composition may really crystallise or unmix. VASP then calculated the cells in r²SCAN+rVV10 at one k-point, without spin. A learned potential proposes how the ions follow a strain or a field, and directions in which it slides are pinned. That can leave one cell's modulus a fifth too high. The moduli are Voigt's averages, an upper bound. Neighbours are counted within 0.4 Å of the sum of their covalent radii but not across four-membered rings, and their means are over the atoms. The mean bond length averages each kind of bond's median. The formation energy is from the elements' crystals and molecules, with no correction. The electrons' responses are plain r²SCAN's. The spectrum is of independent electrons on a finer mesh, with the empty bands raised by HSE06's shift. Tauc's line is fitted where α is 100,000 to 400,000 per cm. The index is at 1550 nm, from that spectrum alone. The index leaves out the defects' absorption, below the Tauc gap or under 0.25 eV in r²SCAN. A nearly gapless cell's index can be a fifth from the others'.", "check_against_measurements": {"summary": "Against measurements on chalcogenide films and glasses, this method's mean error, and its root-mean-square error in a change, were: density 3% low and 4% (32 cases, and 1 with no value); Young's modulus 14% low and 20% (32 cases); index 7% high and 11% (18 cases); dielectric constant κ 4% high and 24% (8 cases, and 2 with no value); Tauc gap 22% low and 29% (27 cases). Over amorphous materials of all sorts, they were 1% high and 2% for 50 bond lengths, and 1% high and 13% for 53 coordination numbers. Between like materials the Tauc gap did no better than predicting no change. There were too few cases to judge dielectric constant κ. No formation energy or thermal conductivity was compared.", "properties": {"density": {"bar": "met", "least_change_taken_as_resolved": "10%"}, "Young's modulus": {"bar": "missed, with an error in a change of 20%, against a bar of 13% and 44% for predicting no change", "least_change_taken_as_resolved": "22%"}, "refractive index": {"bar": "missed, with an error in a change of 11%, against a bar of 3.5% and 22% for predicting no change", "least_change_taken_as_resolved": "13%"}, "mean bond length": {"bar": "missed, with an error in a change of 2.7% among films, against a bar of 2% and 22% for predicting no change", "least_change_taken_as_resolved": "4%"}, "mean coordination number": {"bar": "missed, with an error in a change of 13% (15% among films), against a bar of 10% and 69% for predicting no change", "least_change_taken_as_resolved": "17%"}}, "failed": {"Tauc gap, between like materials": "an error in a change of 29%, against a bar of 9% and 24% for predicting no change"}}, "atoms_in_the_cell": {"Ge": 6, "Se": 57, "Te": 37}, "density_g_per_cm3": 4.921, "youngs_modulus_gpa": 18.057, "mean_coordination": 2.18, "mean_bond_length_angstrom": 2.545, "formation_energy_ev_per_atom": 0.046, "bulk_modulus_gpa": 14.146, "shear_modulus_gpa": 7.014, "failures": [], "structure_from_the_learned_potential": {"cubic_cell_side_angstrom": 14.827, "positions_angstrom": {"Ge": [[10.969, 3.006, 10.706], [11.169, 2.614, 1.638], [5.858, 14.258, 2.659], [13.422, 14.457, 1.733], [12.651, 6.186, 10.236], [8.285, 1.618, 0.962]], "Se": [[1.496, 5.57, 10.301], [14.157, 10.259, 7.912], [3.723, 13.85, 1.776], [10.318, 10.896, 13.11], [4.067, 8.774, 3.887], [2.236, 2.073, 3.678], [7.763, 14.16, 1.196], [11.635, 12.889, 1.936], [0.83, 2.66, 8.877], [10.285, 0.162, 5.958], [6.01, 1.616, 3.618], [2.037, 7.839, 2.973], [9.784, 5.079, 6.725], [12.957, 1.649, 2.907], [2.308, 4.586, 8.357], [6.401, 2.706, 14.814], [11.797, 4.875, 1.077], [7.884, 8.339, 5.132], [6.801, 11.999, 13.845], [3.334, 13.029, 6.777], [3.725, 7.203, 7.968], [13.452, 9.786, 12.688], [14.371, 1.336, 5.6], [11.96, 4.308, 8.942], [13.631, 5.135, 2.487], [6.077, 12.562, 4.337], [13.878, 12.07, 13.326], [3.303, 9.449, 5.99], [12.587, 3.325, 12.455], [14.673, 7.699, 6.121], [1.615, 8.857, 14.816], [2.661, 13.988, 13.308], [12.436, 5.652, 12.552], [4.053, 4.245, 11.984], [6.893, 9.984, 1.931], [2.204, 11.56, 5.401], [0.526, 11.456, 1.782], [2.377, 12.508, 8.956], [13.695, 0.154, 14.303], [1.169, 0.992, 7.301], [6.028, 11.084, 7.968], [7.113, 12.6, 11.643], [11.029, 0.713, 10.228], [8.251, 7.96, 12.342], [5.611, 1.374, 11.589], [11.31, 7.696, 4.058], [10.273, 1.621, 14.495], [8.696, 3.438, 11.173], [9.063, 8.905, 7.006], [13.556, 12.801, 10.159], [9.16, 2.607, 2.949], [0.882, 9.204, 12.56], [11.318, 8.138, 9.936], [2.324, 4.422, 3.695], [6.467, 3.924, 7.798], [0.477, 13.52, 2.924], [14.712, 7.113, 9.545]], "Te": [[5.5, 9.705, 13.886], [1.967, 0.386, 11.179], [4.673, 0.743, 9.204], [4.198, 9.967, 11.419], [12.346, 11.999, 4.374], [0.149, 9.242, 3.882], [8.429, 5.717, 4.764], [8.312, 11.48, 3.671], [9.559, 11.752, 10.872], [13.803, 0.401, 10.765], [4.104, 1.374, 5.276], [6.601, 9.619, 10.02], [14.43, 5.146, 6.137], [12.138, 4.786, 4.694], [2.967, 11.006, 0.651], [12.312, 0.945, 7.286], [0.904, 5.094, 14.565], [1.864, 10.089, 8.817], [6.076, 6.015, 11.791], [7.726, 13.0, 8.228], [2.73, 1.129, 0.171], [8.072, 0.877, 11.481], [6.024, 6.214, 2.131], [6.006, 6.894, 8.818], [13.736, 12.707, 7.544], [7.274, 5.088, 14.751], [5.89, 4.658, 5.471], [10.07, 12.425, 6.156], [8.779, 8.494, 1.093], [11.658, 8.491, 6.399], [6.858, 1.252, 7.68], [10.843, 9.812, 2.471], [1.301, 2.729, 12.982], [3.375, 5.069, 1.397], [9.2, 6.749, 10.34], [3.222, 6.29, 13.302], [11.617, 13.209, 13.701]]}}, "structure_relaxed_by_dft": {"cubic_cell_side_angstrom": 14.827, "positions_angstrom": {"Ge": [[11.069, 3.03, 10.961], [11.114, 2.675, 1.721], [5.898, 14.074, 2.636], [13.428, 14.639, 1.647], [12.75, 6.203, 10.448], [8.303, 1.481, 1.025]], "Se": [[1.575, 5.68, 10.229], [14.227, 10.187, 8.096], [3.728, 13.45, 1.872], [9.89, 11.268, 13.4], [4.499, 9.103, 3.366], [2.045, 1.658, 3.824], [7.642, 14.034, 0.991], [11.42, 13.34, 1.742], [0.798, 2.605, 9.054], [10.21, 0.3, 6.288], [5.831, 1.524, 3.43], [2.873, 7.399, 2.702], [9.457, 5.039, 6.974], [13.113, 1.927, 2.775], [2.335, 4.409, 8.42], [6.474, 2.625, 14.809], [11.208, 5.026, 1.256], [8.391, 8.429, 4.928], [6.291, 11.97, 13.743], [2.987, 13.084, 6.332], [3.762, 7.078, 7.624], [12.818, 9.904, 12.94], [14.244, 1.274, 5.788], [11.993, 4.347, 9.18], [13.143, 5.72, 2.377], [6.211, 12.396, 4.321], [13.631, 12.138, 13.438], [3.708, 9.558, 5.482], [12.704, 3.312, 12.704], [0.71, 7.119, 6.138], [1.177, 8.766, 14.684], [2.658, 13.594, 13.132], [12.807, 5.657, 12.769], [3.741, 4.149, 12.418], [7.973, 10.289, 1.427], [2.09, 11.336, 5.169], [0.271, 11.417, 1.861], [2.497, 12.475, 8.72], [13.83, 0.209, 14.207], [1.08, 0.921, 7.457], [6.023, 11.327, 7.798], [6.767, 12.685, 11.6], [11.115, 0.721, 10.473], [7.673, 7.696, 12.077], [5.672, 1.695, 11.499], [12.038, 8.388, 4.563], [10.257, 1.698, 14.524], [8.756, 3.443, 11.304], [8.947, 8.912, 7.084], [13.7, 12.772, 10.399], [9.171, 2.304, 3.075], [0.15, 9.113, 12.527], [11.269, 8.112, 10.349], [2.204, 3.991, 3.613], [5.731, 4.295, 7.227], [0.319, 13.486, 2.92], [14.691, 7.11, 9.412]], "Te": [[5.268, 9.546, 13.708], [2.113, 0.446, 11.235], [4.757, 1.082, 9.139], [3.717, 9.844, 11.407], [12.329, 12.637, 4.716], [0.694, 8.056, 3.772], [8.664, 5.696, 4.784], [8.539, 11.473, 3.715], [9.257, 11.921, 10.987], [13.814, 0.396, 10.889], [4.113, 1.252, 5.275], [6.167, 9.861, 9.889], [14.763, 4.64, 5.999], [12.357, 5.084, 4.798], [2.556, 10.859, 0.51], [12.281, 0.973, 7.59], [1.314, 5.101, 0.257], [2.137, 10.045, 8.54], [5.973, 6.009, 11.176], [7.631, 13.232, 8.436], [2.984, 0.528, 0.204], [8.067, 0.901, 11.605], [6.253, 6.367, 1.578], [6.054, 7.22, 8.428], [13.828, 12.622, 7.74], [7.44, 4.892, 14.28], [5.926, 4.902, 4.746], [10.011, 12.561, 6.545], [8.656, 7.859, 1.57], [11.651, 8.847, 6.985], [6.83, 1.95, 7.565], [11.744, 10.53, 3.065], [1.618, 2.658, 12.967], [3.606, 3.966, 1.419], [9.175, 6.663, 10.174], [2.805, 6.516, 13.269], [11.48, 13.411, 13.778]]}}, "run_times": ["melt and quench on a learned NEP in LAMMPS, and an anneal on PET-MAD-S 1.6, 6 runs (100 atoms): 622 to 1,171 s each on 4 vCPUs (AMD EPYC, Intel Xeon).", "r²SCAN+rVV10 relaxation in VASP, 6 runs (100 atoms): 912 to 2,653 s each on 16 vCPUs (AMD EPYC, Intel Xeon).", "r²SCAN response to a field in VASP, with no result: 77 s on 16 vCPUs (Intel Xeon).", "r²SCAN+rVV10 elastic constants in VASP, 5 runs (100 atoms): 930 to 1,663 s each on 16 vCPUs (Intel Xeon).", "HSE06 levels in VASP, 3 runs (100 atoms): 187 to 284 s each on 16 vCPUs (AMD EPYC, Intel Xeon).", "r²SCAN optical spectrum in VASP, 3 runs (100 atoms): 564 to 866 s each on 16 vCPUs (AMD EPYC, Intel Xeon).", "r²SCAN response to a field in VASP, 2 runs (100 atoms): 2,122 to 10,973 s each on 16 vCPUs (AMD EPYC, Intel Xeon).", "r²SCAN+rVV10 force constants in VASP (100 atoms): 583 s on 16 vCPUs (Intel Xeon)."]}